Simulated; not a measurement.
{"formula": "MnTe", "space_group": "Fm-3m", "property": "surface energy and band edges", "of": {"face": "(3 1 1)", "terminations": ["Mn, with Te at 0.87 Å beneath it as cut", "Te, with Mn at 0.87 Å beneath it as cut"]}, "method": {"name": "r²SCAN+rVV10 on a slab", "program": "dft"}, "notes": ["Those differ slightly, which adds to the error of any difference between the runs, and can by itself fail a check.", "The cut breaks 18.0 Mn–Te (2.90 Å) bonds per nm², for the two new faces together.", "The slab's two sides differ, so its energy and stress are their means, and any pair of numbers is in the order of the terminations.", "The slab is bare and stoichiometric. A learned potential (PET-OMat) chose its cut.", "The values leave out spin–orbit coupling.", "The remaining notes are on the crystal's structure and ground state.", "A real form can lie above another if it is made at high pressure or temperature. DFT can also misrank two forms, as r²SCAN puts rutile above anatase, and hcp Co above bcc.", "Without a U, the gap in r²SCAN+rVV10 of a compound with moments on an open d shell can be several times too narrow.", "With spin–orbit coupling a gap in r²SCAN+rVV10 is usually too narrow, so it needn't be nearer the real one than the gap without.", "r²SCAN+rVV10 can choose the wrong magnetic order, or give one to a crystal that really has none."], "caution": "Some of these results are doubtful; see the notes after them.", "structure": {"cell": {"a": 5.793}, "sites": [["Mn", "4a", 0, 0, 0], ["Te", "4b", 0.5, 0.5, 0.5]], "relaxed_in": "r²SCAN+rVV10", "starting_structure": "a calculated one from the Materials Project", "slab": {"atoms": 24, "thickness_A": 20.9, "surface_cell": {"a": 4.09, "b": 7.11, "gamma": 73.3}}}, "values": {"mean_surface_energy_J_per_m2": null, "ionisation_energy_eV": null, "electron_affinity_eV": null}, "ground_state": {"method": "r²SCAN+rVV10", "program": "dft", "energy_above_hull_meV_per_atom": 57, "magnetic_order": "antiferromagnetic"}, "notes_on_the_results": {"notes": ["As cut, the slab seems to have an electric field inside, from a polar cut or from charge that passes between its sides, and it wasn't relaxed. Another termination of this face needn't have one. Such a field tilts a slab's levels, and makes its energy depend on its thickness. So its figures are unreliable, and none is given as a value.", "The remaining notes are on the crystal's structure and ground state.", "The crystal lies 57 meV per atom above another structure of this formula, one from our own calculations in space group P4/nmm.", "Another structure of this formula, a measured one (COD 1537607) in space group P6_3/mmc, lies 45 meV per atom below the crystal."], "on_the_method": {"known_error": "None applies, since it gives no value."}}, "run_times": {"this_property": ["The learned potential PET-OMat, first guess at the structure, which DFT may not use (4 atoms): 9 s on 4 vCPUs (AMD EPYC).", "The learned potential PET-OMat, screening and relaxations of candidate slabs, 3 runs (at most 96 atoms): from 21 s (1 face) to 62 s (7 faces) on 16 vCPUs, summing to 1.8 min.", "r²SCAN+rVV10 relaxation in a fixed cell, 7 runs (spin-polarised, cell with vacuum): from 26 s (16 atoms, 24 k-points, 7 steps) to 2.4 min (32 atoms, 12 k-points, 7 steps) on 16 vCPUs, summing to 8.5 min.", "r²SCAN+rVV10 single point, 12 runs (spin-polarised): from 11 s (8 atoms, 168 k-points) to 4.3 min (48 atoms, 56 k-points, cell with vacuum) on 16 vCPUs (Intel Xeon), summing to 16 min.", "r²SCAN+rVV10 single point, 4 runs (spin-polarised): from 12 s (4 atoms, 336 k-points) to 47 s (16 atoms, 12 k-points, cell with vacuum) on 4 vCPUs (Intel Xeon), summing to 1.9 min.", "r²SCAN+rVV10 single point with band energies, 2 runs (28 k-points, bands at 26 k-points, spin-polarised, cell with vacuum): 70 s (24 atoms) and 76 s (28 atoms) on 16 vCPUs (Intel Xeon).", "r²SCAN+rVV10 single point with band energies, 2 runs (4 atoms, bands at 1 k-point, spin-polarised): 6 s (64 k-points) and 7 s (196 k-points) on 4 vCPUs (Intel Xeon).", "HSE06 single point with band energies (4 atoms, 64 k-points, bands at 6 k-points, spin-polarised): 17 s on 16 vCPUs (AMD EPYC).", "PBEsol+U single point, 2 runs (4 atoms, 36 k-points, spin-polarised): 4 to 5 s each on 4 vCPUs (AMD EPYC).", "PBEsol+U search for the lowest filling of the orbitals (4 atoms, 36 k-points, spin-polarised, light settings): 3 s on 4 vCPUs (AMD EPYC).", "HSE06 single point with band energies (4 atoms, 64 k-points, bands at 6 k-points, spin-polarised): 55 s on 16 vCPUs (AMD EPYC).", "HSE06 single point, 3 runs (spin-polarised, cell with vacuum): from 2.1 min (16 atoms, 12 k-points) to 9.8 min (32 atoms, 10 k-points) on 16 vCPUs (Intel Xeon), summing to 14 min.", "Together these used 12 vCPU-hours.", "These runs were for 4 cuts of its faces together."]}}